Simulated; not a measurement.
{"formula": "Eu(SeO3)Cl", "space_group": "Pnma", "property": "band gap", "method": {"name": "HSE06, without phonons or spin–orbit coupling", "program": "dft", "known_error": "We have no test on trivalent europium, whose empty 4f level may set the gap, and in our tests on three chalcogenides of divalent europium, whose gaps start from 4f levels, HSE06 was 1 to 1.5 eV narrower than the measured gap."}, "notes": ["Whether the gap is direct is judged in the zone of the magnetic cell, which is twice as large as the crystal's primitive cell and folds its bands.", "HSE06 with spin–orbit coupling isn't set up here for magnets.", "Spin–orbit coupling, which is left out, splits a partly filled f shell, and may change this gap markedly.", "The remaining notes are on the crystal's structure and ground state.", "r²SCAN puts Eu's filled 4f levels too high, which narrows the gap of a compound of divalent Eu or closes it, and its volume can be 5% too small. It also binds trivalent Eu too weakly, by about 0.6 eV for each Eu atom beyond its usual error, in our test against measurement.", "r²SCAN can choose the wrong magnetic order, or give one to a crystal that really has none."], "caution": "The crystal's structure or ground state is in some doubt; see the notes after the results.", "values": {"band_gap_eV": 2.72, "gap_type": "direct", "least_direct_gap_eV": 2.72, "band_gap_with_spin_orbit_eV": null}, "structure": {"cell": {"a": 7.311, "b": 7.104, "c": 8.96}, "sites": [["Eu", "4c", 0.1107, 0.25, 0.0402], ["Se", "4c", 0.2139, 0.25, 0.6345], ["Cl", "4c", 0.453, 0.25, 0.1794], ["O", "4c", 0.2567, 0.25, 0.8186], ["O", "8d", 0.1422, 0.5754, 0.0715]], "relaxed_in": "r²SCAN", "starting_structure": "a calculated one from the Materials Project"}, "ground_state": {"method": "r²SCAN", "program": "dft", "energy_above_hull_meV_per_atom": 0, "band_gap_eV": 0.49, "magnetic_order": "antiferromagnetic", "kind_of_order_is_decided_in_this_method": false}, "notes_on_the_results": {"notes": ["The remaining notes are on the crystal's structure and ground state.", "Its Eu has a moment of about 6 μB, which marks it as trivalent, or nearly so. The real trivalent ion has no moment in its ground state, since its orbital moment, which is left out here, cancels its spin. r²SCAN also puts its one empty majority-spin 4f level at or just above the Fermi level, which closes any real gap or makes it far too narrow.", "The magnetic order is undecided, since the states that were compared may fill their orbitals differently.", "In its magnetic order, a distortion strains the crystal by up to 0.4% and shifts atoms by up to 0.03 Å, which is averaged out in the structure that is given."]}, "run_times": {"this_property": ["HSE06 single point with band energies (48 atoms, 8 k-points, bands at 6 k-points, spin-polarised): 2.2 min on 32 vCPUs (AMD EPYC)."]}}